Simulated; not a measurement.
{"property": "adsorption energy", "adsorbate": "Hf(OiPr)4", "adsorbate_name": "tetraisopropoxohafnium", "adsorbate_formula": "C12H28HfO4", "surface": "Ru(0001), with a full layer of H in fcc hollows", "series": ["Adsorption of compounds of Hf on Ru(0001), with a full layer of H in fcc hollows, changing the ligands", "Adsorption of Hf(OiPr)4 on Ru(0001), changing how the surface is ended"], "definition": "The energy of the slab with one adsorbate, less those of the relaxed clean slab and the free adsorbate, so that a negative one means binding. It has no zero-point, thermal or spin–orbit term.", "method": "Plane-wave PAW DFT, with a dipole correction and Gaussian smearing of 0.2 eV, extrapolated to none. r²SCAN+rVV10 relaxed the slabs at a cutoff of 570 eV with a shifted 2×2 mesh, and their energies are single points with a shifted 3×3 mesh. rev-vdW-DF2 and vdW-DF2 each relaxed the lowest structure and its references again, with no search of its own (so a looser form may be lower in it) and with the slab scaled to its own lattice, at 510 eV (570 for vdW-DF2). The free adsorbate is in a box, at Γ with 0.01 eV of smearing, relaxed from a conformer that the learned potential OrbMol chose. The DFT code's cutoffs are the middle of a smooth edge, and its single points have its search for lower electronic states. The slab's runs have no spin.", "slab": "The slab was cut from the bulk crystal, with 4 atomic layers. The lowest 2 are held at the bulk's places. Its pattern was then repeated in a wider cell. Its cell has 100 Ru and 25 H, and one adsorbate on one side, which is 0.63 per nm².", "search": "The learned potential PET-MAD with D3 and another learned potential proposed poses from 240 starts and 48 further moves. DFT took a few steps in 10 trials, and went on to relax 4. The search was for the whole molecule, and didn't look for its reactions, whose products may lie much lower. Starts were put in contact, so a barrier may lie between the gas and a structure here.", "known_errors": "This sort of face wasn't checked against measurements. On others r²SCAN+rVV10 mostly bound small adsorbates too strongly, with mean errors of 23% for atoms, radicals and CO on bare metals, 31% for other molecules there and 41% on bare conducting compounds. Against the RPA on its own structures, on Cu, Ru, Mo and TiN, r²SCAN+rVV10 bound molecules more strongly by 0.42 eV on average (44%, in 38 cases), and atoms and radicals by 0.45 eV (12%, in 17). rev-vdW-DF2 did so by 21% and 13%. In 70 random cases, two searches that were at least as thorough as this one differed by over 0.05 eV in five (by up to 1.2 eV, or about 50%), and in a sixth only one of them found a minimum with the molecule whole. So a lower structure is missed in a few per cent or more. In 25 cases, 1.3 to 2 times the area moved the energy by 0.02 eV on average (1%), and 0.19 at most. On ten metallic faces two more held layers moved CO's and O's energies by 0.06 eV on average (2%), and by 0.13 at most.", "notes": ["The energies count from a single molecule, but its vapour can be largely dimers or larger clusters, from which it would bind less strongly."], "adsorption_energy_eV": {"r²SCAN+rVV10": -1.26, "rev-vdW-DF2": -1.03, "vdW-DF2": -0.95}, "agreement": "The 3 functionals agree on the sign. They span 0.31 eV, or 25% of r²SCAN+rVV10's value.", "log10_of_the_desorption_rate_per_s": {"about": "Only an estimate, which takes the binding energy for the barrier. Its prefactor of 1e16 per second is assumed, and could be off by two or three powers of ten. Each 0.1 eV of error in the energy is about another, and r²SCAN+rVV10 mostly binds too strongly, so the true rate is probably higher, and may lie outside the range. A reaction may come first.", "150 °C": {"r²SCAN+rVV10": 1, "range_over_the_functionals": [1, 5]}, "300 °C": {"r²SCAN+rVV10": 5, "range_over_the_functionals": [5, 8]}}, "in_r²SCAN+rVV10": {"geometry": {"about": "A bond here is a distance within 0.4 Å of the sum of two covalent radii, or 0.3 Å with H.", "binding": "No atom of it is within bonding distance of the surface, and it has no ordinary hydrogen bond.", "pair_that_comes_nearest_to_a_bond_ang": {"adsorbate Hf to surface H": 2.9}, "height_of_its_lowest_O_over_the_outermost_Ru_ang": 3.3, "its_most_changed_bonds_free_and_adsorbed_ang": {"Hf–O": [[1.922, 1.943], [1.92, 1.939], [1.919, 1.901], [1.92, 1.935]]}, "largest_move_in_the_slab_but_for_H_ang": {"Ru": 0.01}, "shortest_distance_to_its_periodic_images_ang": 4.64}, "parts_of_the_energy_eV": {"straining_the_slab": 0.02, "straining_the_adsorbate": 0.08, "between_its_periodic_images_without_the_slab": -0.01, "joining_the_two_in_those_shapes": -1.35}, "rVV10's_term_within_the_whole_eV": -1.05, "bader_charges_e": {"net_on_the_adsorbate's_atoms": 0.01}, "dipole_of_the_free_adsorbate_debye": 0.11, "work_function_clean_and_covered_eV": [5.08, 4.3], "other_relaxed_structures": [{"binding": "No atom of it is within bonding distance of the surface, and it has no ordinary hydrogen bond.", "energy_from_the_same_zero_eV": -1.23}, {"binding": "Its H is near enough to the surface's Ru for a long or partial bond.", "closest_bonds": ["adsorbate H (which had bonds to 1 C) to surface Ru (which had 3 H among its neighbours), 2.45 Å"], "energy_from_the_same_zero_eV": -1.22}], "structure": {"about": "In Å, from the slab's nearest atom, with z along the outward normal.", "cell_ang": [[13.485, 0.0, 0.0], [-6.743, 11.678, 0.0], [0.0, 0.0, 31.0]], "adsorbate": ["Hf 1.31 2.35 2.92", "C 4.41 4.67 3.16", "C 4.39 3.24 2.65", "C 4.95 2.25 3.65", "O 3.07 2.88 2.31", "H 5.44 4.99 3.36", "H 3.83 4.76 4.08", "H 3.99 5.35 2.41", "H 4.99 3.19 1.74", "H 4.37 2.27 4.58", "H 5.99 2.48 3.89", "H 4.91 1.24 3.24", "C -2.14 4.32 3.40", "C -0.90 4.74 2.63", "C -0.13 5.87 3.28", "O -0.06 3.63 2.43", "H -2.65 3.51 2.88", "H -2.83 5.16 3.51", "H -1.86 3.97 4.40", "H -1.23 5.08 1.63", "H 0.75 6.12 2.67", "H 0.21 5.58 4.27", "H -0.75 6.76 3.37", "C 1.08 3.79 6.70", "C 1.48 2.40 6.23", "C 0.59 1.32 6.81", "O 1.43 2.34 4.82", "H 0.04 3.99 6.40", "H 1.72 4.54 6.25", "H 1.15 3.87 7.78", "H 2.52 2.21 6.52", "H -0.44 1.48 6.52", "H 0.90 0.33 6.46", "H 0.65 1.32 7.90", "C -0.75 -0.86 3.48", "C 0.51 -0.79 2.63", "C 1.69 -1.52 3.25", "O 0.85 0.55 2.37", "H -1.56 -0.33 2.98", "H -0.57 -0.39 4.45", "H -1.06 -1.89 3.64", "H 0.29 -1.27 1.66", "H 2.56 -1.44 2.59", "H 1.47 -2.58 3.40", "H 1.95 -1.07 4.21"], "nearest_atoms_of_the_slab": ["H 0.00 0.00 0.00", "H 0.05 4.66 0.00", "H 4.08 2.29 0.01", "H -2.70 4.64 0.02", "H 1.39 -2.36 0.02", "H 5.42 4.67 0.02", "H -1.32 7.01 0.03", "H -1.34 -2.36 0.04", "H 6.78 2.32 0.04", "Ru -1.32 5.43 -1.00", "Ru 0.02 -1.57 -1.00", "Ru 5.42 3.10 -1.00", "H 2.72 4.68 0.04", "H 1.37 6.99 0.04", "H 4.07 7.00 0.04", "H 1.36 2.32 0.02", "H 2.73 -0.02 0.04", "H -1.34 2.32 0.04", "H 4.07 -2.35 0.04", "H -2.67 -0.02 0.04", "Ru 2.72 3.10 -0.99", "H -4.02 2.32 0.04", "Ru 4.07 5.44 -1.00", "Ru 1.38 0.76 -1.00", "Ru 0.02 3.10 -1.00", "H 5.42 -0.01 0.04", "Ru 2.73 -1.57 -1.00", "Ru -2.67 3.09 -1.00"]}}, "as_the_other_functionals_relaxed_it": {"rev-vdW-DF2": {"lattice_longer_by_percent": 0.5, "distance_from_its_H_to_Ru_ang": 2.71}, "vdW-DF2": {"lattice_longer_by_percent": 3.6, "distance_from_its_H_to_Ru_ang": 2.92}}, "orbital_levels_from_the_vacuum_eV": {"about": "An empty level within 1.2 eV of the vacuum is left out.", "r²SCAN+rVV10": {"free_adsorbate": {"highest_filled": -6.18}}}, "runs_below": "They are those on the slab with its adsorbate, and any that ran out of memory. The references' had like inputs, and are left out with their warnings. The first steps were stopped after six on purpose, which the DFT code can call a failure.", "run_times": ["relaxations with a learned potential, and not DFT (170 atoms): 63 s on one shared H100.", "search for poses with the learned potential PET-MAD-S 1.6.0 and D3 (170 atoms): 3,178 s on 16 vCPUs (AMD EPYC).", "run in the DFT code that needed more memory, 10 runs: 152 to 493 s each on 8 vCPUs (AMD EPYC, Intel Xeon).", "r²SCAN+rVV10 first steps from several poses in the DFT code, 3 runs (170 atoms): 1,411 to 2,166 s each on 16 vCPUs (AMD EPYC, Intel Xeon).", "r²SCAN+rVV10 relaxation, 4 runs (170 atoms): 170 to 442 s each on 16 vCPUs (AMD EPYC, Intel Xeon).", "r²SCAN+rVV10 single point, 4 runs (170 atoms): 498 to 723 s each on 32 vCPUs (AMD EPYC, Intel Xeon).", "rev-vdW-DF2 relaxation (170 atoms): 760 s on 16 vCPUs (Intel Xeon).", "rev-vdW-DF2 single point (170 atoms): 342 s on 32 vCPUs (Intel Xeon).", "vdW-DF2 relaxation (170 atoms): 1,570 s on 16 vCPUs (Intel Xeon).", "vdW-DF2 single point (170 atoms): 207 s on 32 vCPUs (Intel Xeon)."]}